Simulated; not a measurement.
{"formula": "LaLuNi2Al4", "space_group": "Amm2", "property": "Bader charges", "method": {"name": "r²SCAN, with Bader's analysis of the density", "program": "our DFT code", "known_error": "In our tests on over 100 crystals, our DFT code's and VASP's mean charges of an element differed by 0.01 e in the median, and by about 0.3 e at most, in perchlorates, where our DFT code's match a calculation with all the electrons."}, "notes": ["Sites are numbered by element in the order of the structure's list, and are given only where an element's atoms differ by 0.05 e or more.", "A Bader charge is not an oxidation state: in a salt it's usually smaller, and in an alloy it also counts how the atoms share the space.", "Our own script averages the atoms' charges, and gives any maximum of the density on a bond between two like atoms of a non-metal or metalloid to those atoms.", "Electrons between the atoms, as in an electride, count as an atom's unless the density has a maximum there."], "values": {"mean_charges_e": {"La": 1.27, "Lu": 1.52, "Ni": -3.02, "Al": 0.81}, "charges_of_unlike_sites_e": {"Ni1": -2.66, "Ni2": -3.38, "Al1": 0.66, "Al2": 0.96}, "mean_basin_volumes_Å3": {"La": 22.1, "Lu": 16.8, "Ni": 26.3, "Al": 13.9}}, "structure": {"cell": {"a": 6.943, "b": 4.04, "c": 10.483}, "sites": [["La", "2a", 0, 0, 0], ["Lu", "2b", 0.5, 0, 0.1115], ["Ni", "2a", 0, 0, 0.276], ["Ni", "2b", 0.5, 0, 0.8408], ["Al", "4c", 0.2008, 0, 0.7203], ["Al", "4c", 0.3122, 0, 0.3872]], "relaxed_in": "r²SCAN", "starting_structure": "a calculated one from the Open Quantum Materials Database"}, "ground_state": {"method": "r²SCAN", "program": "our DFT code", "energy_above_hull_meV_per_atom": 45, "magnetic_order": "none"}, "run_times": {"this_property": ["Our DFT code, r²SCAN single point with Bader charges (8 atoms, 576 k-points): 2.3 min on 4 vCPUs (Intel Xeon)."]}}